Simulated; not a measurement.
{"formula": "LaRu3Si2", "space_group": "P6/mmm", "property": "Bader charges", "method": {"name": "r²SCAN, with Bader's analysis of the density", "program": "our DFT code", "known_error": "In our tests on over 100 crystals, our DFT code's and VASP's mean charges of an element differed by 0.01 e in the median, and by about 0.3 e at most, in perchlorates, where our DFT code's match a calculation with all the electrons."}, "notes": ["A Bader charge is not an oxidation state: in a salt it's usually smaller, and in an alloy it also counts how the atoms share the space.", "Our own script averages the atoms' charges, and gives any maximum of the density on a bond between two like atoms of a non-metal or metalloid to those atoms.", "Electrons between the atoms, as in an electride, count as an atom's unless the density has a maximum there."], "values": {"mean_charges_e": {"La": 1.53, "Ru": -0.9, "Si": 0.59}, "mean_basin_volumes_Å3": {"La": 20.6, "Ru": 19.0, "Si": 11.2}}, "structure": {"cell": {"a": 5.936, "c": 3.277}, "sites": [["La", "1a", 0, 0, 0], ["Ru", "3g", 0.5, 0, 0.5], ["Si", "2c", "1/3", "2/3", 0]], "relaxed_in": "r²SCAN", "starting_structure": "a calculated one from the Materials Project"}, "ground_state": {"method": "r²SCAN", "program": "our DFT code", "energy_above_hull_meV_per_atom": 94, "magnetic_order": "none"}, "run_times": {"this_property": ["Our DFT code, r²SCAN single point with Bader charges (6 atoms, 1,215 k-points): 26 s on 4 vCPUs (AMD EPYC)."]}}